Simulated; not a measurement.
{"formula": "Cs7NaSi8", "space_group": "Pa-3", "property": "relaxed structure and formation energy", "method": {"name": "r²SCAN", "program": "dft", "known_error": "On alloys and other crystals with few anions or none in our tests, it missed measured formation enthalpies by 0.05 eV per atom and volumes by 1.5% on average. Its competing phases and elements may have used any of our builds. Put on one zero, their energies agreed within 0.13 meV per atom in nine of ten, but about one magnetic run in fifty ended in another state."}, "notes": ["A learned potential took the relaxation's first steps, and DFT finished it. No distortion of lower symmetry was looked for, except any that an order of spins or orbitals brings, so the crystal may be unstable against one.", "The hull is built from a list of measured and predicted phases of these elements, in the same method. Most of those were relaxed by a learned potential and then loosely by DFT, which in a few left the potential's cell as it was.", "A label such as Cs1 counts that element's sites, in the structure's order.", "The formation energy is relative to bcc Cs, bcc Na and diamond Si.", "Our list of phases has no other structure of this formula, so none was compared.", "The gap in r²SCAN is typically 20 to 30% too narrow, by our tests."], "values": {"formation_energy_eV_per_atom": -0.168, "energy_above_hull_meV_per_atom": 0, "cohesive_energy_eV_per_atom": 2.87, "band_gap_eV": 1.9, "gap_is_direct": false, "least_direct_gap_eV": 1.97, "density_g_per_cm3": 3.14, "volume_Å3_per_atom": 38.95, "magnetic_order": "none", "dimensions_of_bonding": 3, "is_polar": false, "nearest_neighbours_Å": {"Si–Si": 2.39, "Na–Si": 2.98, "Cs–Si": 3.65}, "neighbours": {"Cs1": "6 Si at 4.33 Å and 6 Cs at 4.54 Å", "Cs2": "6 Si at 3.65 to 3.93 Å, 1 Na at 4.03 Å and 5 Cs (2 at 4.03, 1 at 4.54 and 2 at 4.55 Å)", "Na": "6 Si at 2.98 Å and 6 Cs at 4.03 Å", "Si1": "3 Si at 2.39 Å and 6 Cs (3 at 3.73 and 3 at 3.75 Å)", "Si2": "3 Si (1 at 2.39 and 2 at 2.45 Å), 1 Na at 2.98 Å and 5 Cs at 3.65 to 4.33 Å [1 more Cs at 4.75 Å]"}, "lowest_mixture_of_other_formulas": [{"formula": "CsSi", "space_group": "P-43n", "share_of_atoms": 0.5, "formation_energy_eV_per_atom": -0.167, "structure_is_from": "the Materials Project"}, {"formula": "Cs3NaSi4", "space_group": "Cmcm", "share_of_atoms": 0.5, "formation_energy_eV_per_atom": -0.144, "structure_is_by_analogy": true}], "energy_above_that_mixture_meV_per_atom": -12}, "structure": {"cell": {"a": 13.559}, "sites": [["Cs", "4a", 0, 0, 0], ["Cs", "24d", 0.0435, 0.2262, 0.3119], ["Na", "4b", 0.5, 0.5, 0.5], ["Si", "8c", 0.3066, 0.3066, 0.3066], ["Si", "24d", 0.0619, 0.6962, 0.9238]], "relaxed_in": "r²SCAN", "before_relaxation": {"source": "a calculated one from the Materials Project", "space_group": "Pa-3", "cell": {"a": 13.615}, "sites": [["Cs", "4a", 0, 0, 0], ["Cs", "24d", 0.0436, 0.2261, 0.3127], ["Na", "4b", 0.5, 0.5, 0.5], ["Si", "8c", 0.3051, 0.3051, 0.3051], ["Si", "24d", 0.062, 0.6973, 0.9231]]}}, "notes_on_the_results": {"notes": ["The relaxed crystal is itself among the listed phases, one from the Materials Project, and the Materials Project or the COD lists a sample in its space group.", "No moments survive from a start with parallel spins.", "The band gap is indirect, from Γ to R. The least direct gap lies at R."]}, "run_times": {"relaxation_and_ground_state": ["The learned potential PET-MAD, first guess at the structure, which DFT may not use (64 atoms): 17 s on 4 vCPUs (AMD EPYC).", "r²SCAN single point (64 atoms, 4 k-points, spin-polarised): 22 s on 16 vCPUs (AMD EPYC).", "r²SCAN relaxation, 2 runs (64 atoms): 16 s (3×3×3 k-mesh, 2 steps) and 25 s (4 k-points, 5 steps) on 16 vCPUs (AMD EPYC).", "r²SCAN single point with band energies, 2 runs (64 atoms, 4 k-points): 45 s (bands at 18 k-points) and 64 s (bands at 25 k-points) on 16 vCPUs (AMD EPYC).", "Together these used 47 vCPU-minutes."]}}